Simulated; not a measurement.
{"formula": "C2H10CrN2O4", "space_group": "P2_12_12_1", "property": "effective masses", "method": {"name": "r²SCAN+U+rVV10 without spin–orbit coupling or phonons, as the bare bands' conductivity masses, averaged over each edge's carriers at 300 K", "program": "The DFT code and BoltzTraP2 26.3.1", "known_error": "We have no test on crystals of molecules or on bands as narrow as its electrons' and holes', whose masses depend strongly on the functional and the U, and whose real carriers often hop as small polarons."}, "notes": ["A carrier's mass is the harmonic mean over directions.", "The distance to the next band is the least at one k-point, among the states within 0.1 eV of the edge.", "A density-of-states mass gives the effective density of states at 300 K, and can lie under the conductivity mass where a band isn't parabolic.", "Values are capped at 50 mₑ. A heavier mass is only rough, and the interpolation's noise can make it far too light.", "Coordinates of k are in the reciprocal axes of the conventional cell.", "The remaining notes are on the crystal's structure and ground state.", "In our tests on oxides, the gap in r²SCAN with a U missed measured ones by 0.5 eV on average, and was about as often too wide as too narrow."], "values": {"electron_mass_mₑ": 46, "electron_masses_by_direction_mₑ": {"along c": 38, "along a": 50, "along b": "over 50"}, "electron_density_of_states_mass_mₑ": 22, "effective_density_of_conduction_states_at_300_K_per_cm3": 2.7e+21, "conduction_bottom_at": "near k = (0.3, 0, 0)", "distance_to_the_next_conduction_band_eV": 0.0, "hole_mass_mₑ": 33, "hole_masses_by_direction_mₑ": {"along c": 23, "along a": 28, "along b": "over 50"}, "hole_density_of_states_mass_mₑ": 24, "effective_density_of_valence_states_at_300_K_per_cm3": 2.9e+21, "valence_top_at": "Γ", "distance_to_the_next_valence_band_eV": 0.0}, "structure": {"cell": {"a": 6.472, "b": 8.748, "c": 11.824}, "sites": [["N", "4a", 0.0334, 0.1495, 0.3088], ["N", "4a", 0.0505, 0.1145, 0.9106], ["H", "4a", 0.059, 0.661, 0.1197], ["H", "4a", 0.0361, 0.6187, 0.5152], ["H", "4a", 0.059, 0.6443, 0.2634], ["H", "4a", 0.0493, 0.6277, 0.6579], ["H", "4a", 0.0523, 0.9184, 0.3518], ["H", "4a", 0.0583, 0.8822, 0.8671], ["H", "4a", 0.1315, 0.2438, 0.2993], ["H", "4a", 0.1521, 0.2066, 0.9117], ["H", "4a", 0.2107, 0.9758, 0.2353], ["H", "4a", 0.2195, 0.9341, 0.9823], ["Cr", "4a", 0.1609, 0.5108, 0.8923], ["C", "4a", 0.1552, 0.0069, 0.3194], ["C", "4a", 0.1646, 0.9686, 0.8992], ["O", "4a", 0.0713, 0.9448, 0.6041], ["O", "4a", 0.1767, 0.639, 0.3937], ["O", "4a", 0.202, 0.6096, 0.775], ["O", "4a", 0.2092, 0.6179, 0.0016]], "relaxed_in": "r²SCAN+U+rVV10 (U = 1 eV on Cr)", "starting_structure": "a measured one from the Crystallography Open Database"}, "ground_state": {"method": "r²SCAN+U+rVV10", "program": "dft", "energy_above_hull_meV_per_atom": 198, "magnetic_order": "none"}, "notes_on_the_results": {"notes": ["Electrons, whose edge lies at a point near k = (0.3, 0, 0): 38.3 mₑ along c, 49.9 along a and 52 along b, with a harmonic mean of 45.9. Their density-of-states mass, with all bands and valleys, is 22.3 mₑ. At the edge's own wavevector, the next band lies 0.04 eV higher. Among the states within 0.1 eV of the edge, that vertical distance falls to zero.", "Holes, whose edge lies at Γ: 23.0 mₑ along c, 27.5 along a and 87 along b, with a harmonic mean of 32.9. Their density-of-states mass, with all bands and valleys, is 23.9 mₑ. At the edge's own wavevector, the next band lies 0.03 eV lower. Among the states within 0.1 eV of the edge, that vertical distance falls to zero.", "The remaining notes are on the crystal's structure and ground state.", "Its volume ends 5% smaller than in the measured structure from which it began. The calculation leaves out thermal and zero-point expansion."]}, "run_times": {"this_property": ["r²SCAN+U+rVV10 single point with band energies, 5 runs (76 atoms, 72 k-points): from 32 s (bands at 1 k-point) to 4.8 min (bands at 320 k-points) on 16 vCPUs (Intel Xeon), summing to 12 min.", "BoltzTraP2, band interpolation and Boltzmann transport (76 atoms, 20 bands, 89 irreducible k-points): 6 s on 4 vCPUs (Intel Xeon).", "Together these used 3.3 vCPU-hours."]}}